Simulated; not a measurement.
{"formula": "LiAlSi2O6", "space_group": "C2/c", "property": "point defect", "of": {"defect": "Al vacancy"}, "method": {"name": "HSE06 supercell at one k-point, with the atoms held where r²SCAN left them after a search in PBEsol, and corrected for its size", "program": "VASP 6.6.1, with our DFT code for the band gap and the permittivities, and pydefect 0.10.1 for the correction", "known_error": "This sort of defect wasn't checked systematically, but donors' levels deeper than 0.1 eV were 0.3 eV from measured ones on average, and anion vacancies' 0.5 eV; it binds localised holes less deeply than our study in r²SCAN, by up to 2 eV in the widest gaps."}, "notes": ["Charges from +3 to −3 were calculated, in a supercell of 80 atoms whose images lie 9.5 Å apart. There, at one mean-value k-point, away from Γ, VASP relaxed 55 defect structures with PBEsol, and then, with r²SCAN, the best at each charge that the defect held. A relaxation stops, often at its first step in the second functional, once it is predicted to gain under 4 meV more in the first or 8 meV in the second, and that gain is counted. One that runs out of steps may have up to 50 meV left. The size correction (after Kumagai and Oba) uses a static permittivity of 7.0 to 13.4 by axis.", "At a charge of −1 or above, the vacancy's holes can bond the anions around it in many ways. So further starting structures brought those anions together, or moved one towards the empty site. The most promising new structures, if any, were also relaxed in r²SCAN, and count where it finds them clearly lower. A still lower one isn't ruled out.", "Only the nearest neighbours are listed, so longer bonds may be left out.", "The remaining notes are on the crystal's structure and ground state.", "The gap in r²SCAN is typically 20 to 30% too narrow, by our tests."], "caution": "Some of these results are doubtful; see the notes after them.", "values": {"host_band_gap_eV": 7.54, "stable_charges": null, "transition_levels": [{"charges": "+1/0", "above_valence_band_eV": null, "below_conduction_band_eV": null}, {"charges": "0/-2", "above_valence_band_eV": null, "below_conduction_band_eV": null}, {"charges": "-2/-3", "above_valence_band_eV": 2.61, "below_conduction_band_eV": 4.93}]}, "structure": {"cell": {"a": 9.495, "b": 8.388, "c": 5.221, "beta": 110.42}, "sites": [["Li", "4e", 0, 0.2284, 0.25], ["Al", "4e", 0, 0.5929, 0.25], ["Si", "8f", 0.2061, 0.0937, 0.7416], ["O", "8f", 0.1095, 0.4171, 0.1416], ["O", "8f", 0.1348, 0.2673, 0.6997], ["O", "8f", 0.1441, 0.0158, 0.4367]], "relaxed_in": "r²SCAN", "starting_structure": "a measured one from the Crystallography Open Database"}, "ground_state": {"method": "r²SCAN", "program": "our DFT code", "energy_above_hull_meV_per_atom": 7, "magnetic_order": "none"}, "notes_on_the_results": {"notes": ["VASP then ran HSE06 on five of the defect's structures and on the perfect cell, with the atoms held. Those are the states that were stable in r²SCAN or might become so, and the hybrid hasn't tested any other charge. The valence-band top is the perfect cell's highest level, moved by r²SCAN's step from its k-point to the true top, and the gap of 7.5 eV is HSE06's by our DFT code.", "As the Fermi level rises through the gap, the defect's charge seems to go from +1 to 0, then −2, then −3. (+1/0) isn't settled, and came out 1.89 eV above the valence-band top and 5.65 eV below the conduction-band bottom. (0/−2) isn't settled: at a charge of −1, a further hole may well be held like the one before it, but this method can't show by how much. Whatever that state's energy, the charges 0 and −2 cross 2.24 eV above the valence-band top and 5.30 eV below the conduction-band bottom. The charge of 0 may not be stable at all, since the state at a charge of −1 may lie lower. (−2/−3) lies 2.61 eV above the valence-band top and 4.93 eV below the conduction-band bottom.", "Counting from the valence-band top, the study from r²SCAN's energies, in the same gap, has (+3/+1) unsettled at 0.10 eV; (+1/−2) unsettled at 1.73 eV; (−2/−3) at 3.62 eV. That study's energy at a charge of −2 isn't plain r²SCAN's, whose self-interaction tends to spread a carrier. The trapped hole's energy is taken from its orbital, as calculated in the same structure without that carrier. Not all of that study's levels are settled.", "At a charge of −3, its 6 nearest O (at first 1.82 to 2.00 Å away) move about 0.25 Å outwards. At a charge of −2, with one unpaired electron and 68% of the atoms' spin on one O, its 6 nearest O (at first 1.82 to 2.00 Å away) move about 0.25 Å outwards. At a charge of 0, with one unpaired electron and 75% of the atoms' spin on one O, one O atom nearby moves 1.3 Å, and then has 1 O at 1.39 Å. At a charge of +1, one O atom nearby moves 1.6 Å, and then has 2 O at 1.43 to 1.53 Å.", "At a charge of 0, HSE06 leaves a force of 1.4 eV/Å, net of any in the perfect cell, on an atom, so that state might gain up to some tenths of an eV by relaxing. With self-interaction taken out, the study in r²SCAN traps a hole 3.62 eV from the valence-band top, at a charge of −2. Methods can differ by half an eV or more on such a carrier, even on one structure.", "The study in r²SCAN has these doubts, which the hybrid hasn't tested. With the Fermi level at the conduction-band bottom, Li on Al's site and a distant vacancy of Li together cost 2.3 eV less, so there this vacancy may turn into such a pair. With the Fermi level at the valence-band top, Si on Al's site and a distant vacancy of Si together cost 3.3 eV less, so there this vacancy may turn into such a pair.", "HSE06 often makes so wide a gap too narrow, by a few tenths of an eV or, in the widest, by over 2 eV, so levels may lie further from one edge or both than is given, and one just inside the true gap may be missed."]}, "run_times": {"this_property": ["Our DFT code, r²SCAN single point (20 atoms, 48 k-points): 7 s on 4 vCPUs (AMD EPYC).", "Our DFT code, HSE06 single point with band energies (20 atoms, 30 k-points, bands at 1 k-point): 32 s on 16 vCPUs (AMD EPYC).", "Our DFT code, r²SCAN single point with band energies (20 atoms, 96 k-points, bands at 4 k-points): 13 s on 4 vCPUs (AMD EPYC).", "Our DFT code, r²SCAN DFPT Γ-point phonons, permittivity and Born charges with their ground state (20 atoms, 48 k-points, further k-points of its own for the field's response): 26 s on 16 vCPUs (AMD EPYC).", "pydefect, finite-size charge corrections, 69 runs: 2 to 5 s each on 4 vCPUs, summing to 2.9 min.", "Its runs, timed or not, include those on the perfect crystal, and the semilocal search for the defect's structures."]}}